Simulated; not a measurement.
{"formula": "HfPd5Cu2", "space_group": "I4/mmm", "property": "optical response and colour of a metal", "method": {"name": "r²SCAN", "program": "dft", "known_error": "In our tests on 21 metals, its reflectance near 633 nm missed the measured one by 4 percentage points in the median, but by 19 to 28 in copper, TiN and AuAl₂, and in an earlier test by 38 in VN."}, "notes": ["The spectrum is that of independent particles, without local fields or spin–orbit coupling. The free electrons' damping isn't calculated, but taken as 0.1 eV. The transitions between bands are smeared by 0.1 eV, and their lifetimes, which would smooth peaks and dips, are left out.", "A reflectance is a flat surface's at normal incidence, and the colour is that of its mirror reflection in daylight. They and ε are means over polarisations. The film is free-standing and has that mean ε, and the sunlight is AM1.5G. The sphere is far smaller than the wavelength, and a value for a range is a mean over photon energy. The dip is the lowest clear local minimum from 390 to 750 nm, and its place is only rough.", "r²SCAN puts the filled d bands of Cu too high, so any transitions from them begin too low, in a true metal by some tenths of an eV.", "The lowest plasmon is taken as the first energy at which ε₁ rises through zero with an ε₂ under 2, or under 5 if that zero is sharp. The strongest peak of energy loss can lie far higher. Over 8 eV ε₁ often grazes zero, so the plasmon can be many eV wide, and another zero could have counted. Its energy hasn't been tested against measurement."], "values": {"unscreened_plasma_energy_of_free_electrons_eV": 2.89, "least_unscreened_plasma_energy_over_polarisations_eV": 2.65, "polarisation_of_plasmon_and_onset": "along c", "lowest_plasmon_eV": 8.82, "interband_onset_eV": null, "reflectance_percent": {"450 nm": 61, "550 nm": 61, "633 nm": 59, "650 nm": 60}, "permittivity_at_633_nm": {"ε1": 1.1, "ε2": 29}, "dip_in_reflectance": {"wavelength_nm": 610, "reflectance_percent": 58}, "interband_ε2": {"0.5 eV": 19, "0.75 eV": 35, "1 eV": 61, "1.25 eV": 52, "1.5 eV": 33, "2 eV": 29, "3 eV": 14, "5 eV": 6.7}, "colour_CIELAB": {"L*": 82, "a*": -3, "b*": 0, "C*": 3}, "sunlight_absorbed_by_an_opaque_piece_percent": 38, "daylight_through_a_10_nm_film_percent": 14, "width_of_hyperbolic_range_eV": 0.0, "absorption_of_a_small_sphere_in_water_um2_per_um3": {"400 to 700 nm": 12, "700 to 1350 nm": 3.2}, "mean_interband_ε2_from_800_to_2500_nm": 43}, "structure": {"cell": {"a": 4.041, "c": 14.232}, "sites": [["Hf", "2a", 0, 0, 0], ["Pd", "2b", 0, 0, 0.5], ["Pd", "8g", 0, 0.5, 0.1345], ["Cu", "4e", 0, 0, 0.2508]], "relaxed_in": "r²SCAN", "starting_structure": "a guess, made by putting other elements into another crystal's structure, and relaxing or resizing it with learned potentials"}, "ground_state": {"method": "r²SCAN", "program": "dft", "energy_above_hull_meV_per_atom": 0, "magnetic_order": "none"}, "notes_on_the_results": {"notes": ["The free electrons' plasma energy is 2.89 eV (2.6 across c and 3.3 along c). The plasmon is given for light polarised along c, where the crystal conducts best. That polarisation's ε₁ first rises through zero at 0.42 eV, but with an ε₂ of 32 that is too damped to count as a plasmon. The lowest zero that is sharp, or has little loss, is the plasmon at 8.82 eV.", "Up to 8 eV, the mean ε₂ of the transitions between bands has a local peak of 61 at 1.1 eV. For light polarised along c, the ε₂ of the transitions between bands is already over 1 at 0.3 eV, the lowest energy that is looked at, so no onset is given. A clear window, in which it stays under 1 just above the plasmon, is looked for only where the plasmon lies under 5 eV.", "At 633 nm, depending on the polarisation, it reflects 61% across c and 54% along c, a contrast of 7 points.", "The absorption of a small sphere of it in water has no strong, clear peak between 0.5 and 5 eV, but rises to 79 μm² per μm³ by 5 eV. The sphere's plasmon needs ε₁ near −3.5 and a small ε₂.", "From 1.16 eV to 1.95 eV, ε₁ is negative for one polarisation and positive for another, and that is the widest of several such stretches. But to count as hyperbolic it has to be larger in size than ε₂ in both, and no such range is 0.05 eV wide. Within that stretch it comes nearest at 1.46 eV, where ε is 7.5 + 35i across c and −7.5 + 33i along c."]}, "run_times": {"this_property": ["r²SCAN single point with independent-particle optics (8 atoms, 512 k-points, 145 bands, k·p interpolation between the k-points): 1.8 min on 4 vCPUs (AMD EPYC)."]}}